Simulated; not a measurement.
{"formula": "Mg2CrWO6", "space_group": "P1", "property": "refractive index and optical absorption", "method": {"name": "r²SCAN+U by independent particles, moved to HSE06's gap, without excitons, local fields, phonons or spin–orbit coupling", "program": "dft", "known_error": "We have no test on magnets, and in our tests on 54 other crystals with direct gaps over 1.2 eV, it missed the refractive index measured below the gap by 3% on average."}, "notes": ["In a magnet one shift for all transitions is crude, and those within an ion's own shell, which colour many such crystals, are missing. If p, d or f levels of W form a band edge, spin–orbit coupling mixes them, which can brighten a weak or forbidden transition, though not one that parity forbids, and can shrink the spread between polarisations.", "Spin–orbit coupling, which is left out, may change the gap and this spectrum.", "The onsets share the error of HSE06's gap. In our tests on 44 magnetic insulators of 3d metals, HSE06 missed the measured gap, mostly an edge of absorption, by 0.7 eV on average, and was usually too wide.", "The remaining notes are on the crystal's structure and ground state.", "The gap in r²SCAN+U may be too narrow, but a U on Mo or W can also open a gap in a crystal that is really a metal.", "The magnetic orders were compared without spin–orbit coupling, which is strong on W, and can change which is lowest.", "r²SCAN+U can choose the wrong magnetic order, or give one to a crystal that really has none.", "With a U, an order of the d orbitals can distort a crystal far more than it really does."], "caution": "Some of these results are doubtful; see the notes after them.", "structure": {"cell": {"a": 5.072, "b": 5.123, "c": 5.424, "alpha": 62.14, "beta": 62.71, "gamma": 60.4}, "sites": [["Mg", "1a", 0, 0, 0], ["Mg", "1a", 0.4967, 0.5067, 0.5056], ["Cr", "1a", 0.7886, 0.8001, 0.623], ["W", "1a", 0.2874, 0.3006, 0.1241], ["O", "1a", 0.0689, 0.4156, 0.8451], ["O", "1a", 0.1731, 0.9177, 0.3384], ["O", "1a", 0.4036, 0.6849, 0.8377], ["O", "1a", 0.5516, 0.1864, 0.3415], ["O", "1a", 0.6727, 0.0846, 0.8344], ["O", "1a", 0.9048, 0.5843, 0.333]], "relaxed_in": "r²SCAN+U (U = 1 eV on Cr and 3 eV on W)", "starting_structure": "a calculated one from the Materials Project"}, "values": {"refractive_index_at_long_wavelengths": 2.3, "electronic_permittivity": 5.28, "refractive_index_at_589_nm": 2.35, "refractive_index_at_589_nm_by_polarisation": {"at 57° from a": 2.29, "at 52° from c": 2.31, "at 11° from b": 2.48}, "birefringence_at_long_wavelengths": 0.103, "birefringence_at_589_nm": 0.189, "abbe_number": null, "onset_of_direct_absorption_at_1_per_μm_eV": 1.42, "onset_above_band_gap_eV": 0.1, "onset_of_direct_absorption_at_10_per_μm_eV": 2.94, "direct_absorption_at_589_nm_per_μm": 6.6, "efficiency_of_an_ideal_solar_cell_0.5_μm_thick_by_direct_absorption_percent": 29.8}, "ground_state": {"method": "r²SCAN+U", "program": "dft", "energy_above_hull_meV_per_atom": 82, "magnetic_order": "antiferromagnetic"}, "notes_on_the_results": {"notes": ["Every transition is moved down by 0.05 eV, which makes the least direct gap 1.37 eV, as in HSE06. The band gap in HSE06 is 1.32 eV, and without phonons nothing is absorbed between the two.", "The transition across r²SCAN+U's least direct gap is weak: its Kane energy 2|p|²/m is 0.09 eV, as a mean over polarisations. No transition at that point up to 3.0 eV higher has a mean Kane energy of 1 eV.", "Some polarisation reaches 1 per μm at 1.38 eV, and at 1.48 eV all of them do, a spread of 0.11 eV. The first polarisation lies at 51° from c and the last at 36° from c, 87° apart.", "Up to 8 eV, the mean ε₂, smoothed by 0.1 eV, has peaks of 1.4 at 2.1 eV, 1.9 at 3.4 eV and 5.3 at 5.7 eV.", "Light of 589 nm lies above the direct gap, so the index there is the real part of a complex one, which we haven't tested and which can change fast with the wavelength. The mean index doesn't rise from 656 nm to 486, where it is 2.46 and 2.35, so it has no Abbe number.", "Sunlight (AM1.5G) offers 35.5 mA/cm² above the band gap of 1.32 eV, of which a film 500 nm thick on a mirror, with no reflection at its front, absorbs 31.8. With only the radiative loss of a perfect absorber with that gap, a film's efficiency would be 29.8%.", "HSE06 can hold up moments and open a false gap in a compound of a 4d or 5d metal that is really a metal, as many ruthenates and molybdates are.", "The remaining notes are on the crystal's structure and ground state.", "The crystal's relaxation began in space group R3 with 10 atoms in the primitive cell, and didn't keep that symmetry.", "Learned potentials relaxed some other structures of this formula and put them higher, and DFT didn't calculate them, so one may still be lower.", "The lowest calculated mixture of competing phases rests on the fitted energy of W, with which that metal's compounds are usually off by 0.1 eV for each of its atoms, and seldom by over 0.3. Alloys and other metal-rich compounds of W are left out in r²SCAN+U, and one of them might lower the mixture."]}, "run_times": {"this_property": ["HSE06 single point with band energies, 2 runs (20 atoms, 32 k-points, bands at 1 k-point, spin-polarised): 41 to 44 s each on 16 vCPUs (AMD EPYC).", "PBEsol+U single point, 2 runs (20 atoms, 18 k-points, spin-polarised): 9 to 11 s each on 4 vCPUs (AMD EPYC).", "PBEsol+U search for the lowest filling of the orbitals (20 atoms, 18 k-points, spin-polarised, light settings): 63 s on 4 vCPUs (AMD EPYC).", "r²SCAN+U single point with independent-particle optics (20 atoms, 192 k-points, 154 bands, k·p interpolation between the k-points, spin-polarised): 2.7 min on 16 vCPUs (AMD EPYC).", "r²SCAN+U single point with independent-particle optics (20 atoms, 192 k-points, 1 k-point for the optics, 45 empty bands, spin-polarised): 88 s on 16 vCPUs (AMD EPYC).", "Together these used 95 vCPU-minutes."]}}